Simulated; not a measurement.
{"formula": "Ta6Nb3Te2S3", "space_group": "P2_1/m", "property": "orbital make-up of the electronic states", "method": {"name": "r²SCAN, with Löwdin's projections of the states", "program": "our DFT code", "known_error": "In our tests on 61 crystals, our DFT code and VASP agreed within 0.05 eV on a centre and 1 point on a share nine times in ten, but another choice of orbitals often changes a share by 10 to 60% of itself, and typically moves a centre by 0.1 eV, or by 0.3 for an early metal's d and 0.7 for a metal's p."}, "notes": ["Our DFT code projects the states on free atoms' orbitals, made orthogonal by Löwdin's method, and our own script averages over energy, so counts and shares are approximate.", "A shell's centre is the mean energy of the middle 80% of its filled states, over all its element's atoms, and its marks are the means around their 10% and 90% points. Its count includes its share of the bonds, so a formally empty shell has one too.", "Energies are from the Fermi level, and states are counted down to −17 eV. A shell may have gaps between its marks, so its centre is a mean and needn't be a level. Weight in a distant band can pull a mark far out, and the centre too.", "Densities of states are of both spins, and are converged to about 5%, except beside narrow peaks and in dips. Those at the Fermi level are averaged over about 0.1 eV, so beside a steep edge they take in its tail.", "The rest of the states lies in shells that aren't named, such as most elements' outer s, or in no orbital, as between the atoms. Most metals' empty p shells aren't projected on, so their neighbours' counts and shares take in part of that weight.", "These states are calculated without spin–orbit coupling, which would split Ta 5d and Te 5p."], "values": {"filled_shells": {"Ta 5d": {"electrons_per_atom": 4.0, "centre_eV": -2.4, "lower_mark_eV": -5.6, "upper_mark_eV": -0.7}, "Nb 4d": {"electrons_per_atom": 4.4, "centre_eV": -3.01, "lower_mark_eV": -8.1, "upper_mark_eV": -0.6}, "Te 5s": {"electrons_per_atom": 1.8, "centre_eV": -12.22, "lower_mark_eV": -13.3, "upper_mark_eV": -7.1}, "Te 5p": {"electrons_per_atom": 4.2, "centre_eV": -4.03, "lower_mark_eV": -6.2, "upper_mark_eV": -1.7}, "S 3p": {"electrons_per_atom": 4.3, "centre_eV": -5.94, "lower_mark_eV": -7.8, "upper_mark_eV": -3.0}}, "states_at_the_fermi_level_per_eV_per_atom": 0.46, "mean_states_per_eV_per_atom_in_ranges_from_the_fermi_level": {"−1.5 to 0 eV": 0.62, "−0.3 to 0 eV": 0.42, "0 to 0.3 eV": 0.46, "0 to 1.5 eV": 0.58}, "shares_at_the_fermi_level_percent": {"Ta 5d": 48, "Nb 4d": 35, "Te 5p": 5, "S 3p": 4, "the rest": 8}, "states_at_the_fermi_level_per_eV_per_atom_of_its_element": {"Ta 5d": 0.52, "Nb 4d": 0.75, "Te 5s": 0.011, "Te 5p": 0.17, "S 3p": 0.08}}, "structure": {"cell": {"a": 12.297, "b": 3.431, "c": 13.657, "beta": 112.06}, "sites": [["Ta", "2e", 0.0186, 0.25, 0.0907], ["Ta", "2e", 0.1768, 0.25, 0.9509], ["Ta", "2e", 0.2479, 0.25, 0.3079], ["Ta", "2e", 0.784, 0.25, 0.8681], ["Ta", "2e", 0.8342, 0.25, 0.2207], ["Ta", "2e", 0.9548, 0.25, 0.7351], ["Nb", "2e", 0.0546, 0.25, 0.4376], ["Nb", "2e", 0.4067, 0.25, 0.9124], ["Nb", "2e", 0.4195, 0.25, 0.1507], ["Te", "2e", 0.5585, 0.25, 0.6699], ["Te", "2e", 0.7457, 0.25, 0.5225], ["S", "2e", 0.1075, 0.25, 0.6353], ["S", "2e", 0.6374, 0.25, 0.2311], ["S", "2e", 0.6621, 0.25, 0.9892]], "relaxed_in": "r²SCAN", "starting_structure": "a calculated one from the Materials Project"}, "ground_state": {"method": "r²SCAN", "program": "our DFT code", "energy_above_hull_meV_per_atom": 10, "magnetic_order": "none"}, "notes_on_the_results": {"notes": ["Within 1.5 eV of the Fermi level the density of states, per eV and atom and averaged over about 0.1 eV, is highest (0.83) at −1.40 eV. Within 1.5 eV of the Fermi level it is lowest (0.40) at −0.20 eV."]}, "run_times": {"this_property": ["Our DFT code, r²SCAN single point with density of states (28 atoms, 90 k-points, 684-point k-mesh for the density of states): 1.8 min on 16 vCPUs (AMD EPYC)."]}}